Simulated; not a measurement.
{"formula": "Ni3Pt", "space_group": "Pmmn", "property": "magnetic moments under pressure", "method": {"name": "r²SCAN, from cells of slightly less and more volume with the shape and atoms relaxed, at 0 K", "program": "dft", "known_error": "In our tests of r²SCAN on three strongly magnetic metals, the net moment's fall with pressure was within 12% of the measured one in two of them, but three times too small in YFe₂, and in 29 crystals whose d ln m/d ln V was 1 or more, another meta-GGA found no magnetic order in half, and typically differed by a factor of two in the rest."}, "notes": ["The values leave out spin–orbit coupling.", "The remaining notes are on the crystal's structure and ground state.", "r²SCAN can give a metal moments that are too large, or that the real one lacks, and can choose the wrong order."], "values": {"log_moment_slope_with_log_volume": 0.79, "hydrostatic_bulk_modulus_GPa": 214}, "structure": {"origin_choice": 2, "cell": {"a": 4.186, "b": 5.132, "c": 4.428}, "sites": [["Ni", "2a", 0.25, 0.25, 0.1832], ["Ni", "4e", 0.25, 0.0003, 0.6683], ["Pt", "2b", 0.25, 0.75, 0.1645]], "relaxed_in": "r²SCAN", "starting_structure": "a calculated one from the Alexandria database"}, "ground_state": {"method": "r²SCAN", "program": "dft", "energy_above_hull_meV_per_atom": 39, "magnetic_order": "ferromagnetic"}, "notes_on_the_results": {"notes": ["With 2% less and more volume (steps of 0.02 in ln V), and the shape and atoms relaxed, in the same magnetic order, the pressure changes by +4.52 and −4.03 GPa, which is a bulk modulus of 214 GPa. Each 1% of volume changes a by 0.31%, b by 0.35% and c by 0.34%.", "The integral of the spin density's size, which is 0.83 μB per atom, changes by −1.53% when squeezed and by +1.64% when stretched, so d ln m/d ln V is 0.79. The net moment changes by −0.038 and +0.041 μB per formula unit.", "The remaining notes are on the crystal's structure and ground state.", "The crystal lies 39 meV per atom above another structure of this formula, one from the Materials Project in space group Pm-3m."]}, "run_times": {"this_property": ["r²SCAN relaxation in a fixed cell, 6 runs (8 atoms, 896 k-points, spin-polarised): from 27 s (2 steps) to 41 s (4 steps) on 16 vCPUs (AMD EPYC), summing to 3.5 min."]}}